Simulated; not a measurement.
{"formula": "C12H12N2O3", "space_group": "P-1", "property": "relaxed structure and formation energy", "method": {"name": "r²SCAN+rVV10", "program": "dft", "known_error": "On molecular and organic crystals with hydrogen in our tests, none with a Hubbard U, it put 14 formation energies 0.1 eV per atom below their measured enthalpies, and made volumes 5% too small, on average. Its competing phases and elements may have used any of our builds. Put on one zero, their energies agreed within 0.13 meV per atom in nine of ten, but about one magnetic run in fifty ended in another state."}, "notes": ["The hull is built from a list of measured and predicted phases of these elements, in the same method. Most of those were relaxed by a learned potential and then loosely by DFT, which in a few left the potential's cell as it was.", "The formation energy leaves out zero-point energy, which matters with so much hydrogen, and in our tests those of compounds rich in N–H bonds lay 0.06 to 0.19 eV per atom below their measured enthalpies.", "The cohesive energy is relative to free atoms, and not to free molecules.", "An organic compound can lie far above the hull and still keep, since its bonds change only over high barriers.", "The groups are judged by their atoms' distances, and leave out bonds to metals.", "A label such as C1 counts that element's sites, in the structure's order.", "The formation energy is relative to graphite, H₂ molecules, O₂ molecules and N₂ molecules.", "Our list of phases has no other structure of this formula, so none was compared."], "caution": "Some of these results are doubtful; see the notes after them.", "values": {"formation_energy_eV_per_atom": -0.142, "energy_above_hull_meV_per_atom": 295, "cohesive_energy_eV_per_atom": 4.92, "band_gap_eV": 1.8, "gap_is_direct": false, "least_direct_gap_eV": 1.86, "density_g_per_cm3": 1.5, "volume_Å3_per_atom": 8.88, "magnetic_order": "none", "covalent_groups_of_non_metals_per_formula_unit": {"C12H12N2O3": 1}, "dimensions_of_bonding": 0, "is_polar": false, "nearest_neighbours_Å": {"H–N": 1.02, "C–H": 1.08, "O–N": 1.23, "C–O": 1.25, "C–N": 1.35}, "neighbours": {"C1, C4, C5, C7 and C12": "1 H at 1.08 Å and 2 C at 1.38 to 1.42 Å (C–C–C 117 to 121°)", "C2, C6 and C10": "2 H at 1.09 to 1.10 Å (106 to 108° apart) and 2 C at 1.50 to 1.52 Å (C–C–C 109 to 112°)", "C3": "1 O at 1.25 Å and 2 C at 1.42 and 1.51 Å", "C8, C9 and C11": "1 N at 1.35 to 1.46 Å and 2 C at 1.38 to 1.50 Å", "H1, H2, H3, H4, H5, H6, H7, H8, H9, H10 and H12": "1 C at 1.08 to 1.10 Å", "H11": "1 N at 1.02 Å, facing 1 O at 1.77 Å (N–H···O 170°)", "O1": "1 C at 1.25 Å", "O2 and O3": "1 N at 1.23 Å", "N1": "1 H at 1.02 Å and 2 C at 1.35 and 1.40 Å (C–N–C 130°)", "N2": "2 O at 1.23 Å (124° apart) and 1 C at 1.46 Å"}, "lowest_mixture_of_other_formulas": [{"formula": "NH3·H2O", "space_group": "Pbca", "share_of_atoms": 0.483, "formation_energy_eV_per_atom": -0.675}, {"formula": "C", "share_of_atoms": 0.414}, {"formula": "H2O", "space_group": "R-3", "share_of_atoms": 0.103, "formation_energy_eV_per_atom": -1.067, "structure_is_from": "the Materials Project"}], "energy_above_that_mixture_meV_per_atom": 295}, "structure": {"cell": {"a": 7.238, "b": 7.986, "c": 10.129, "alpha": 97.37, "beta": 97.24, "gamma": 115.11}, "sites": [["C", "2i", 0.0331, 0.2749, 0.0918], ["C", "2i", 0.0424, 0.4359, 0.3257], ["C", "2i", 0.0747, 0.6704, 0.8165], ["C", "2i", 0.1418, 0.191, 0.6776], ["C", "2i", 0.1759, 0.2563, 0.8164], ["C", "2i", 0.2141, 0.3822, 0.3734], ["C", "2i", 0.24, 0.0893, 0.6248], ["C", "2i", 0.2407, 0.3199, 0.1295], ["C", "2i", 0.3141, 0.2229, 0.9064], ["C", "2i", 0.3578, 0.4155, 0.2725], ["C", "2i", 0.3808, 0.0632, 0.7159], ["C", "2i", 0.4236, 0.1304, 0.8545], ["H", "2i", 0.0562, 0.803, 1.0087], ["H", "2i", 0.0711, 0.5907, 0.6085], ["H", "2i", 0.0388, 0.223, 0.6095], ["H", "2i", 0.1124, 0.5877, 0.3248], ["H", "2i", 0.1007, 0.3383, 0.8545], ["H", "2i", 0.1454, 0.2328, 0.3792], ["H", "2i", 0.2178, 0.0398, 0.5169], ["H", "2i", 0.3023, 0.4648, 0.4743], ["H", "2i", 0.4405, 0.5672, 0.2747], ["H", "2i", 0.4771, 0.3688, 0.2984], ["H", "2i", 0.4995, 0.2991, 0.0942], ["H", "2i", 0.464, 0.8914, 0.0781], ["O", "2i", 0.2615, 0.707, 0.8506], ["O", "2i", 0.3396, 0.006, 0.2724], ["O", "2i", 0.3991, 0.8384, 0.5585], ["N", "2i", 0.3592, 0.286, 0.047], ["N", "2i", 0.4878, 0.9582, 0.6638]], "relaxed_in": "r²SCAN+rVV10", "before_relaxation": {"source": "a measured one from the Crystallography Open Database", "space_group": "P-1", "cell": {"a": 7.312, "b": 8.349, "c": 10.358, "alpha": 98.82, "beta": 96.98, "gamma": 114.7}, "sites": [["C", "2i", 0.0359, 0.2759, 0.0922], ["C", "2i", 0.0451, 0.4352, 0.3211], ["C", "2i", 0.0709, 0.6698, 0.8179], ["C", "2i", 0.1431, 0.1902, 0.6847], ["C", "2i", 0.1781, 0.255, 0.8209], ["C", "2i", 0.2158, 0.3884, 0.3678], ["C", "2i", 0.2396, 0.0914, 0.6313], ["C", "2i", 0.2398, 0.3197, 0.1293], ["C", "2i", 0.3121, 0.2221, 0.9085], ["C", "2i", 0.3561, 0.414, 0.2697], ["C", "2i", 0.3752, 0.0648, 0.7197], ["C", "2i", 0.4171, 0.1283, 0.8565], ["H", "2i", 0.039, 0.7945, 0.9968], ["H", "2i", 0.0485, 0.586, 0.6202], ["H", "2i", 0.0508, 0.2132, 0.6266], ["H", "2i", 0.104, 0.5635, 0.321], ["H", "2i", 0.1085, 0.3229, 0.8546], ["H", "2i", 0.1591, 0.2645, 0.3759], ["H", "2i", 0.2108, 0.0435, 0.5363], ["H", "2i", 0.2943, 0.4629, 0.4547], ["H", "2i", 0.4286, 0.5409, 0.2731], ["H", "2i", 0.4533, 0.37, 0.2928], ["H", "2i", 0.478, 0.292, 0.083], ["H", "2i", 0.4837, 0.8895, 0.0854], ["O", "2i", 0.255, 0.7051, 0.8521], ["O", "2i", 0.3496, 0.0046, 0.2693], ["O", "2i", 0.3954, 0.8478, 0.5624], ["N", "2i", 0.3581, 0.2853, 0.0473], ["N", "2i", 0.4824, 0.9627, 0.6677]]}}, "measured": ["Measured at 297 K: a = 7.312 Å, b = 8.349 Å, c = 10.358 Å, α = 98.82°, β = 96.98° and γ = 114.70° (Huang et al., Acta Crystallographica C, 1995; COD 2003755). The relaxed volume is 7.3% smaller. In the measured cell, the relaxed fractional coordinates put every atom but H within 0.10 Å of its measured place, and every H within 0.25 Å. A measured place of H is often rough, above all where it was found with X-rays, which hardly see H and put it too near the atom that it is bonded to."], "notes_on_the_results": {"notes": ["DFT reaches this structure both by itself and after a learned potential has taken the relaxation's first steps. No distortion of lower symmetry was looked for, except any that an order of spins or orbitals brings, so the crystal may be unstable against one.", "Its volume ends 7% smaller than in the measured structure from which it began. The calculation leaves out thermal and zero-point expansion.", "The strongest bonds, judged by their lengths, form separate C₁₂H₁₂O₃N₂ groups, and the shortest contact between those is H–O at 1.77 Å. Between atoms other than H it is O–N at 2.78 Å.", "No moments survive from a start with parallel spins.", "The band gap is indirect, from the zone-boundary point k = (0.5, −0.5, 0) to the zone-boundary point k = (0, 0.5, −0.5). The least direct gap lies at the zone-boundary point k = (−0.5, 0.5, 0.5). Here k is in the reciprocal axes of the conventional cell.", "In our tests on crystals of molecules, so narrow a gap in r²SCAN+rVV10 was typically 25 to 40% narrower than HSE06's, which may itself be too narrow."]}, "run_times": {"relaxation_and_ground_state": ["The learned potential PET-MAD, first guess at the structure, which DFT may not use (58 atoms): 26 s on 4 vCPUs (Intel Xeon).", "r²SCAN+rVV10 single point, 2 runs (58 atoms, 18 k-points, spin-polarised): 11 to 13 s each on 16 vCPUs (AMD EPYC).", "r²SCAN+rVV10 relaxation, 4 runs (58 atoms): from 10 s (18 k-points, 2 steps) to 27 s (18 k-points, 13 steps) on 16 vCPUs (AMD EPYC), summing to 84 s.", "r²SCAN+rVV10 single point with band energies, 2 runs (58 atoms, 18 k-points): 13 s (bands at 36 k-points) and 21 s (bands at 94 k-points) on 16 vCPUs (AMD EPYC).", "Together these used 40 vCPU-minutes."]}}